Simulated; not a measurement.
{"material": "I4₁/amd TiO₂(112) on Fm-3m Cu(100)", "what": "A dielectric film's permittivity, and the inverse capacitance of its ideal interface, calculated in r²SCAN+rVV10", "check_against_measurements": "The interface capacitance from this method failed its check against measurements, so it is only an ideal, abrupt interface's and shouldn't be taken for a real device's. On six measured capacitors it did worse than guessing, being about 60 m²/F too low for two of amorphous Al₂O₃, for which sapphire stood in, and from 7 too low to 9 too high for the others. The permittivities were far better than guessing, but also missed the bars that were set beforehand: the static one through a few crystals with soft modes, and the electronic one narrowly.", "cell": {"method": "Both lattices are from r²SCAN+rVV10 in VASP, and the electrode is strained to fit the film. This is the pair's smallest fit, whose faces needn't be those that would grow. The learned potential PET-MAD, with D3's dispersion, relaxed 32 placings and chose the endings and how the two lie. r²SCAN+rVV10 in our DFT code then relaxed the stack to 0.01 eV/Å, within any symmetry that it nearly had, and with the electrode's last 3 Å held where that potential left it. The DFT runs have no spin. It wasn't searched for unstable modes, and nothing tests whether the two would react.", "film": {"bulk_lattice_lengths_A": [3.785, 3.785, 9.516], "atoms": 120, "thickness_between_outer_atoms_A": 22.9, "plane_at_the_interface_before_relaxing": "4 O"}, "electrode": {"bulk_lattice_lengths_A": [3.569, 3.569, 3.569], "atoms": 54, "thickness_between_outer_atoms_A": 8.9, "plane_at_the_interface_before_relaxing": "9 Cu", "strain_in_the_plane": "+2.0% and −0.0%"}, "shortest_distance_across": "1.95 Å, from the electrode's Cu to the film's O"}, "with_frozen_ions": {"method": "r²SCAN+rVV10, with electrons and then holes drawn in by a charged sheet over the film. The ions are frozen.", "program": "our DFT code", "no_value": "The gate changed the filling of the film's own levels by more than our limit, which is 2% of the added carriers, with both electrons and holes. That says nothing of a real stack's leakage, since this functional's gaps are too narrow and the levels may belong to the film's cut faces."}, "bulk_crystal": {"method": "The dielectric response of the film's bulk crystal in r²SCAN+rVV10, along the film's normal, at 0 K and in a fixed cell", "program": "our DFT code", "known_error": "Against measurements, the electronic value was 5% too high on average (41 crystals). The static one was a median of 5% off (43), but up to 60% too high where a mode is soft, and over three times too high in rutile.", "pressure_at_this_lattice_GPa": -1.0, "static_permittivity": 50.9, "electronic_permittivity": 6.07}, "structure": {"about": "As relaxed above. The first 120 atoms are the film's.", "cell_in_the_plane_A": [[5.353, 5.459], [-5.353, 5.459]], "symbols": "O O Ti Ti O O O O Ti Ti O O O O Ti Ti O O O O Ti Ti O O O O Ti Ti O O O O Ti Ti O O O O Ti Ti O O O O Ti Ti O O O O Ti Ti O O O O Ti Ti O O O O Ti Ti O O O O Ti Ti O O O O Ti Ti O O O O Ti Ti O O O O Ti Ti O O O O Ti Ti O O O O Ti Ti O O O O Ti Ti O O O O Ti Ti O O O O Ti Ti O O Cu Cu Cu Cu Cu Cu Cu Cu Cu Cu Cu Cu Cu Cu Cu Cu Cu Cu Cu Cu Cu Cu Cu Cu Cu Cu Cu Cu Cu Cu Cu Cu Cu Cu Cu Cu Cu Cu Cu Cu Cu Cu Cu Cu Cu Cu Cu Cu Cu Cu Cu Cu Cu Cu", "positions_A": "-1.21 7.48 39.26; -0.05 10.21 39.26; -1.10 9.00 38.29; -0.17 6.27 38.29; 0.07 8.16 37.26; 4.01 5.43 37.26; -3.96 6.08 37.05; 2.69 3.35 37.05; 1.46 2.28 36.01; 2.62 5.01 36.01; -2.63 6.74 35.04; 1.36 4.01 35.04; 4.02 4.67 34.65; 0.06 7.40 34.65; -1.26 6.38 33.69; -0.01 9.11 33.69; 0.04 10.85 32.72; -1.31 8.12 32.72; 1.37 3.34 32.34; -2.64 6.07 32.34; 1.40 5.06 31.37; -2.66 7.79 31.38; 2.72 4.06 30.40; 1.37 1.33 30.40; -1.31 7.48 30.01; 0.04 10.21 30.01; -1.29 9.21 29.06; 0.02 6.48 29.06; 0.04 8.21 28.07; -1.31 5.48 28.07; -3.98 6.17 27.69; 2.72 3.44 27.69; 1.39 2.44 26.74; 2.70 5.17 26.74; -2.64 6.89 25.75; 1.37 4.16 25.75; 4.05 4.85 25.36; 0.04 7.58 25.36; -1.29 6.58 24.42; 0.02 9.31 24.42; 0.04 5.57 23.42; -1.31 8.30 23.42; 1.37 3.52 23.04; -2.64 6.26 23.04; 1.40 5.26 22.11; -2.67 7.99 22.11; 2.75 4.25 21.11; 1.35 1.51 21.09; -1.33 7.61 20.71; 0.07 10.34 20.69; -1.25 9.36 19.80; -0.02 6.64 19.80; -0.02 8.28 18.68; -1.26 5.55 18.70; -4.01 6.24 18.42; 2.69 3.53 18.49; 1.52 2.63 17.51; 2.58 5.37 17.53; -2.57 6.95 16.54; 1.45 4.19 16.43; -1.21 2.02 39.26; -0.05 4.75 39.26; -1.10 3.54 38.29; -0.17 0.81 38.29; 0.07 2.70 37.26; -1.34 5.43 37.26; 1.39 6.08 37.05; -2.66 3.35 37.05; 1.46 7.74 36.01; -2.73 5.01 36.01; 2.72 6.74 35.04; 1.36 9.47 35.04; -1.33 4.67 34.65; 0.06 1.94 34.65; 4.09 6.38 33.69; -0.01 3.65 33.69; 0.04 5.39 32.72; -1.31 2.66 32.72; 1.37 8.80 32.34; 2.72 6.07 32.34; -3.96 5.06 31.37; 2.69 7.79 31.38; -2.64 4.06 30.40; 1.37 6.79 30.40; -1.31 2.02 30.01; 0.04 4.75 30.01; -1.29 3.75 29.06; 0.02 1.02 29.06; 0.04 2.75 28.07; 4.05 5.48 28.07; 1.37 6.16 27.69; -2.64 3.44 27.69; 1.39 7.90 26.74; -2.65 5.17 26.74; 2.72 6.89 25.75; -3.98 4.16 25.75; -1.31 4.84 25.36; 0.04 2.12 25.36; 4.07 6.58 24.42; 0.02 3.85 24.42; 0.04 0.11 23.41; -1.30 2.84 23.42; 1.37 8.98 23.04; 2.71 6.25 23.04; -3.95 5.26 22.10; 2.69 7.99 22.11; -2.60 4.24 21.12; 1.34 6.97 21.10; -1.32 2.15 20.70; 0.07 4.88 20.70; -1.25 3.90 19.80; -0.01 1.18 19.79; -0.01 2.82 18.67; 4.09 5.55 18.69; 1.36 6.24 18.47; -2.67 3.53 18.50; 1.50 8.10 17.52; -2.74 5.37 17.52; 2.70 6.95 16.53; -3.86 4.17 16.41; -3.19 3.27 6.00; 0.38 8.73 7.69; -3.20 3.27 9.46; 0.36 8.72 11.20; 2.14 8.71 12.94; 0.31 8.76 14.77; -1.41 5.09 6.00; -3.19 5.09 7.69; -1.41 5.09 9.45; -3.17 5.09 11.21; -1.40 5.10 13.01; -3.18 5.03 14.67; 0.37 6.91 6.00; -1.41 6.91 7.69; 0.37 6.91 9.44; -1.40 6.91 11.20; 0.33 6.91 13.05; -1.41 6.91 14.86; -1.41 1.45 6.00; 2.16 6.91 7.69; -1.42 1.45 9.46; 2.13 6.91 11.21; -1.43 1.46 12.91; 2.13 6.91 14.66; 0.37 3.27 6.00; -1.41 3.27 7.69; 0.38 3.28 9.45; -1.40 3.28 11.20; 0.40 3.29 12.95; -1.37 3.24 14.62; 2.16 5.09 6.00; 0.38 5.09 7.69; 2.16 5.09 9.46; 0.36 5.10 11.20; 2.12 5.11 12.95; 0.31 5.06 14.81; -4.98 5.09 6.00; 3.94 5.09 7.69; -4.97 5.09 9.46; 3.95 5.08 11.20; -4.95 5.08 12.93; 3.98 5.12 14.58; -3.19 6.91 6.00; 0.38 1.45 7.69; -3.19 6.91 9.46; 0.39 1.46 11.20; -3.15 6.91 12.98; 0.36 1.45 14.57; -1.41 8.73 6.00; 2.16 3.27 7.69; -1.41 8.73 9.45; 2.17 3.27 11.21; -1.41 8.71 13.00; 2.19 3.33 14.69"}, "run_times": ["structure search with the learned potential PET-MAD and D3 (174 atoms): 305 s on 16 vCPUs (Intel Xeon).", "r²SCAN+rVV10 relaxation of the stack in our DFT code (174 atoms): 1,230 s on 32 vCPUs (AMD EPYC).", "r²SCAN+rVV10 gating of the stack with frozen ions in our DFT code, 2 runs (174 atoms): 890 to 929 s each on 32 vCPUs (AMD EPYC).", "r²SCAN+rVV10 dielectric response of the bulk crystal in our DFT code (6 atoms): 31 s on 16 vCPUs (AMD EPYC)."]}